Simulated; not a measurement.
{"formula": "MgFe2O4", "space_group": "Imma", "property": "the optical frequencies, with the atoms that move in each", "method": {"name": "lattice dynamics at Γ, starting from the crystal as relaxed in r²SCAN+U (U = 2.5 eV on Fe)", "program": "our DFT code", "run_in": "r²SCAN+U", "as_run": ["Our DFT code calculated the vibrations at Γ from displacements in r²SCAN+U, for the relaxed crystal, in its magnetic order."], "in_general": "The harmonic frequencies at the zone centre of the primitive cell are calculated in the ground state's own method and magnetic order, for a metal or an insulator. They leave out the longitudinal shift, anharmonicity and the rest of the zone, so they can't show that a crystal is stable. Against 15 or more crystals' measurements, r²SCAN's and HSE06's highest frequency was typically 2 or 3% off, more if soft. Our DFT code gives the force constants, or VASP the forces on displaced atoms, from which our own scripts take them. The scripts impose the crystal's symmetry and the acoustic sum rule, and find the modes.", "caveats": ["The real crystal is a cubic spinel that is mostly inverse, with Mg and Fe mixed on the octahedral sites. This is an ordered model of the wholly inverse one, in Imma, whose a and b axes lie at 45° to the cube's."]}, "notes": ["Our DFT code calculated the vibrations at Γ from displacements in r²SCAN+U, for the relaxed crystal, in its magnetic order."], "structure": {"cell": {"a": 5.928, "b": 5.93, "c": 8.367}, "sites": [["Mg", "4a", 0, 0, 0], ["Fe", "4c", 0.25, 0.25, 0.25], ["Fe", "4e", 0, 0.25, 0.6194], ["O", "8h", 0, 0.0133, 0.2483], ["O", "8i", 0.2406, 0.25, 0.0117]], "relaxed_in": "r²SCAN+U (U = 2.5 eV on Fe)", "starting_structure": "a guess, made by putting its elements into the structure of NiFe2O4 from the Materials Project"}, "values": {"lowest_optical_vibration_at_Γ_in_cm⁻¹": 148, "highest_vibration_at_Γ_without_the_longitudinal_shift_in_cm⁻¹": 703}, "notes_on_the_results": {"notes": ["Optical vibrations at Γ in cm⁻¹, each with the element that has the largest share of its kinetic energy: 148 (83% Fe), 157 (72% Fe), 189 (56% Mg), 195 (92% Fe), 210 (77% Fe), 216 (77% Fe), 218 (79% Fe), 222 (69% Fe), 234 (46% Fe), 282 (61% Fe), 286 (57% Mg), 323 (99% O), 324 (100% O), 329 (79% O), 331 (100% O), 337 (100% O), 347 (99% O), 385 (58% O), 390 (48% O), 397 (71% O), 404 (54% O), 405 (67% O), 407 (52% Mg), 428 (47% Fe), 430 (59% Mg), 472 (87% O), 483 (85% O), 486 (84% O), 488 (69% Mg), 492 (96% O), 502 (86% O), 525 (85% O), 536 (85% O), 550 (93% O), 557 (84% O), 571 (94% O), 606 (93% O), 683 (98% O), 703 (100% O). In a polar crystal these are the transverse frequencies.", "Each element's frequency in cm⁻¹, if one of its atoms moved in every primitive cell, all in step, with the other atoms held, as a root mean square over sites and directions: Mg 362, Fe 286 and O 456. The root mean square of all the frequencies at Γ, with the three acoustic ones as zero, is 401 cm⁻¹."]}, "run_times": {"this_calculation": ["Our DFT code, r²SCAN+U finite-difference Γ-point phonons with their ground state (14 atoms, 5×5×5 k-mesh, spin-polarised): 4.5 min on 16 vCPUs (AMD EPYC)."]}}